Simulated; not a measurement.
{"formula": "Hg2SnSe4", "space_group": "I-4", "property": "surface energy and band edges", "of": {"face": "(1 1 2)", "terminations": ["Se, with 2 Se at 0.45 Å beneath it as cut", "Se, with Hg2Sn at 2.53 Å beneath it as cut"]}, "method": {"name": "r²SCAN+rVV10 on a slab", "program": "dft"}, "notes": ["The cut isn't flat, but goes round some atoms.", "The cut breaks 6.8 Hg–Se (2.68 Å) bonds per nm², for the two new faces together.", "The slab's two sides differ, so its energy and stress are their means, and any pair of numbers is in the order of the terminations.", "The slab is bare and stoichiometric. A learned potential (PET-OMat) chose its cut.", "The values leave out spin–orbit coupling.", "The remaining notes are on the crystal's structure and ground state.", "Without spin–orbit coupling, a narrow gap in r²SCAN+rVV10 of a compound of Sb, Te, Hg or Tl can be too wide as well as too narrow.", "With spin–orbit coupling a gap in r²SCAN+rVV10 is usually too narrow, so it needn't be nearer the real one than the gap without."], "caution": "Some of these results are doubtful; see the notes after them.", "structure": {"cell": {"a": 5.821, "c": 11.62}, "sites": [["Hg", "2a", 0, 0, 0], ["Hg", "2c", 0, 0.5, 0.25], ["Sn", "2b", 0, 0, 0.5], ["Se", "8g", 0.2069, 0.2734, 0.637]], "relaxed_in": "r²SCAN+rVV10", "starting_structure": "a measured one from the Crystallography Open Database", "slab": {"atoms": 42, "thickness_A": 20.2, "surface_cell": {"a": 7.12, "b": 8.23, "gamma": 90.0}}}, "values": {"mean_surface_energy_J_per_m2": null, "ionisation_energy_eV": null, "electron_affinity_eV": null}, "ground_state": {"method": "r²SCAN+rVV10", "program": "dft", "energy_above_hull_meV_per_atom": 12, "magnetic_order": "none"}, "notes_on_the_results": {"notes": ["As cut, the slab has an electric field inside, from a polar cut or from charge that passes between its sides, and it wasn't relaxed. Another termination of this face needn't have one. Such a field tilts a slab's levels, and makes its energy depend on its thickness. So its figures are unreliable, and none is given as a value."], "on_the_method": {"known_error": "None applies, since it gives no value."}}, "run_times": {"this_property": ["The learned potential PET-OMat, first guess at the structure, which DFT may not use (7 atoms): 11 s on 4 vCPUs (AMD EPYC).", "The learned potential PET-OMat, screening and relaxations of candidate slabs, 5 runs (at most 128 atoms): from 60 s (1 face) to 8.6 min (14 faces) on 16 vCPUs (AMD EPYC), summing to 15 min.", "r²SCAN+rVV10 single point, 32 runs: from 21 s (14 atoms, 90 k-points) to 6.3 min (84 atoms, 32 k-points, cell with vacuum) on 16 vCPUs (AMD EPYC), summing to 64 min.", "r²SCAN+rVV10 single point, 3 runs (7 atoms): from 22 s (165 k-points) to 33 s (176 k-points) on 4 vCPUs (AMD EPYC), summing to 82 s.", "r²SCAN+rVV10 relaxation in a fixed cell, 5 runs (8 k-points, cell with vacuum): from 73 s (42 atoms, 6 steps) to 6.0 min (56 atoms, 15 steps) on 16 vCPUs (AMD EPYC), summing to 18 min.", "r²SCAN+rVV10 single point with band energies, 2 runs (cell with vacuum): 3.2 min (56 atoms, 15 k-points, bands at 22 k-points) and 6.1 min (84 atoms, 12 k-points, bands at 17 k-points) on 16 vCPUs (AMD EPYC).", "r²SCAN+rVV10 single point with band energies, 2 runs (7 atoms, bands at 1 k-point): 10 s (75 k-points) and 11 s (5×5×5 k-mesh) on 4 vCPUs (AMD EPYC).", "HSE06 single point with band energies (7 atoms, 75 k-points, bands at 2 k-points): 21 s on 16 vCPUs (AMD EPYC).", "HSE06 single point, 2 runs (6 k-points, cell with vacuum): 4.3 min (42 atoms) and 12 min (56 atoms) on 16 vCPUs (AMD EPYC).", "Together these used 33 vCPU-hours.", "These runs were for 9 cuts of its faces together."]}}